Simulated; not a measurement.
{"formula": "BeSnAs2", "space_group": "I-42d", "property": "point defect", "of": {"defect": "Al on Be's site"}, "method": {"name": "r²SCAN supercell at one k-point, searched from several starting structures in PBEsol, corrected for its size, and set against HSE06's band edges", "program": "VASP 6.6.1, with our DFT code for the band edges and the permittivity, and pydefect 0.10.1 for the correction", "known_error": "Twenty donors' levels were 0.15 eV from measured ones on average, but the seven deeper than 0.1 eV were 0.4 off and the worst 1.4; formation energies were 0.5 eV off for Schottky and Frenkel pairs, nearly all in halides, and a like calculation of neutral oxygen vacancies was 0.8 eV off."}, "notes": ["Charges from +1 to −1 were calculated, in a supercell of 48 atoms whose images lie 10.5 Å apart. There, at one mean-value k-point, away from Γ, VASP relaxed eight defect structures with PBEsol, and then, with r²SCAN, the best at each charge that the defect held. A relaxation stops, often at its first step in the second functional, once it is predicted to gain under 4 meV more in the first or 8 meV in the second, and that gain is counted. One that runs out of steps may have up to 50 meV left. The size correction (after Kumagai and Oba) uses a static permittivity of 13.2 to 13.3 by axis.", "Only the nearest neighbours are listed, so longer bonds may be left out.", "The remaining notes are on the crystal's structure and ground state.", "With spin–orbit coupling a gap in r²SCAN is usually too narrow, so it needn't be nearer the real one than the gap without."], "caution": "Some of these results are doubtful; see the notes after them.", "structure": {"cell": {"a": 5.613, "c": 11.295}, "sites": [["Be", "4a", 0, 0, 0], ["Sn", "4b", 0, 0, 0.5], ["As", "8d", 0.1974, 0.25, 0.125]], "relaxed_in": "r²SCAN", "starting_structure": "a calculated one from the Materials Project"}, "values": {"host_band_gap_eV": 1.33, "stable_charges": [1, 0], "transition_levels": [{"charges": "+1/0", "above_valence_band_eV": 1.31, "below_conduction_band_eV": 0.03, "kind": "shallow donor"}], "formation_energy_with_fermi_level_at_valence_band_top_eV": {"+1": -0.3, "0": 1.01}, "formation_energy_with_fermi_level_in_mid_gap_eV": 0.37, "growth_for_these_energies": {"favours_the_defect": "most", "chemical_potentials_from_elements_at_0_K_eV": {"Al": -1.25, "Be": -0.85}, "in_equilibrium_with": ["solid AlAs from the Materials Project", "solid SnAs (structure by analogy)"]}}, "ground_state": {"method": "r²SCAN", "program": "our DFT code", "energy_above_hull_meV_per_atom": 0, "magnetic_order": "none"}, "notes_on_the_results": {"notes": ["Aligned by the mean electrostatic potential, HSE06's valence-band top lies 0.19 eV below r²SCAN's, and its conduction-band bottom 0.16 eV above r²SCAN's, whose gap is 0.98 eV with the supercell's settings. These values leave out spin–orbit coupling, which narrows the ground state's gap by 0.11 eV. Unless it is said below, a deep level stays put while those edges move, so its depth changes by that edge's shift.", "The level (+1/0) is shallow: no deeper state of its electron was found by a search that began in PBEsol, and a hydrogen-like model with a calculated band mass of 0.33 free-electron masses binds it by roughly 0.025 eV.", "At a charge of +1, it has 4 As at 2.43 Å, where Be had 4 As at 2.28 Å.", "At a charge of −1 the extra electrons spread widely from each of the search's usual starting structures that settled in PBEsol, whose conduction band lies too low. So four distorted starting structures were relaxed again at a k-point where that band lies 0.56 eV higher. None gave a settled structure with those electrons localised in the gap. A DX centre isn't ruled out.", "With the Fermi level less than 0.30 eV above the valence-band top its energy is below zero, so it would form until it had pushed the Fermi level back.", "The remaining notes are on the crystal's structure and ground state.", "At its size, the gap in r²SCAN is typically 20 to 40% too narrow, by our tests, and can be under half the real one."]}, "run_times": {"this_property": ["Our DFT code, r²SCAN single point (8 atoms, 75 k-points): 9 s on 4 vCPUs (Intel Xeon Platinum 8375C).", "Our DFT code, HSE06 single point with band energies, 2 runs (8 atoms, 75 k-points, bands at 1 k-point): 29 s each on 16 vCPUs.", "Our DFT code, r²SCAN single point with band energies (8 atoms, 5×5×5 k-mesh, bands at 4 k-points): 6 s on 4 vCPUs (AMD EPYC).", "Our DFT code, r²SCAN DFPT Γ-point phonons, permittivity and Born charges with their ground state (8 atoms, 147 k-points, 8×8×8 k-mesh for the density and further k-points of its own for the field's response): 5.8 min on 4 vCPUs (Intel Xeon Platinum 8375C).", "pydefect, finite-size charge corrections, 7 runs: 2 to 3 s each on 4 vCPUs (AMD EPYC), summing to 17 s.", "Its runs, timed or not, include those on the perfect crystal, and any on an element, but not those behind its hull of competing phases."]}}